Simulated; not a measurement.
{"formula": "HoHg3", "space_group": "P6_3/mmc", "property": "relaxed structure and formation energy", "method": {"name": "r²SCAN", "program": "our DFT code", "known_error": "On compounds of trivalent lanthanides with 4f in the core in our tests, it missed measured volumes by 1.5% and five formation enthalpies by 0.1 eV per atom on average. Its competing phases and elements may have used one too. Put on one zero, their energies agreed within 0.13 meV per atom in nine of ten, but about one magnetic run in fifty ended in another state."}, "notes": ["A learned potential took the relaxation's first steps, and DFT finished it. No distortion of lower symmetry was looked for, except any that an order of spins or orbitals brings, so the crystal may be unstable against one.", "The values with spin–orbit coupling rest on a further run, with no atom moved. All the others leave it out. In our tests on six compounds, our DFT code and VASP differed by 0.01 eV per atom on average in the coupling's effect on the formation energy. The coupling's change in the states at the Fermi level is from a coarse mesh of k-points, which in our tests left it up to 0.06 per eV per atom off.", "The hull is built from a list of measured and predicted phases of these elements, in the same method. Most of those were relaxed by a learned potential and then loosely by DFT, which in a few left the potential's cell as it was.", "The states at the Fermi level are averaged over about 0.1 eV.", "Ho is calculated as trivalent, with its 4f electrons held in the core, so their moment and levels are left out. Its PAW file is pslibrary's, regenerated with an added f projector that was set by agreement with VASP.", "Holding 4f in the core leaves false steps in formation energy from one lanthanide to the next. The energy above the hull mostly cancels these steps. A frozen 4f shell overstates the lanthanides' contraction. In our r²SCAN tests against measured cells, insulators' volumes were typically 2% too large with Pr or Nd and 1 to 2% too small with Dy to Tm, against 0.5% too large with Y, La or Lu.", "Its values with spin–orbit coupling are our DFT code's without it, plus the changes that VASP finds in r²SCAN, since our DFT code can't add it with our PAW files that hold 4f electrons in the core."], "values": {"formation_energy_eV_per_atom": -0.415, "energy_above_hull_meV_per_atom": 0, "band_gap_eV": 0.0, "states_at_fermi_level_per_eV_per_atom": 0.44, "unenhanced_sommerfeld_coefficient_mJ_per_K2_per_mol_of_atoms": 1.04, "density_g_per_cm3": 13.85, "volume_Å3_per_atom": 22.98, "magnetic_order_without_4f_moments": "none", "formation_energy_with_spin_orbit_eV_per_atom": -0.438, "band_gap_with_spin_orbit_eV": 0.0, "states_at_fermi_level_with_spin_orbit_per_eV_per_atom": 0.48, "dimensions_of_bonding": 3, "is_polar": false, "nearest_neighbours_Å": {"Hg–Hg": 3.11, "Ho–Hg": 3.11}, "neighbours": {"Ho": "12 Hg (6 at 3.11 and 6 at 3.28 Å) [anticuboctahedron]", "Hg": "8 Hg (4 at 3.11, 2 at 3.28 and 2 at 3.29 Å) and 4 Ho (2 at 3.11 and 2 at 3.28 Å) [anticuboctahedron]"}, "lowest_mixture_of_other_formulas": [{"formula": "HoHg5", "space_group": "Cmmm", "share_of_atoms": 0.6, "formation_energy_eV_per_atom": -0.26, "structure_is_from": "Alexandria"}, {"formula": "Ho3Hg5", "space_group": "Cmcm", "share_of_atoms": 0.4, "formation_energy_eV_per_atom": -0.535, "structure_is_from": "OQMD"}], "energy_above_that_mixture_meV_per_atom": -45}, "structure": {"cell": {"a": 6.568, "c": 4.922}, "sites": [["Ho", "2c", "1/3", "2/3", 0.25], ["Hg", "6h", 0.8335, 0.667, 0.25]], "relaxed_in": "r²SCAN", "before_relaxation": {"source": "a calculated one from the Materials Project", "space_group": "P6_3/mmc", "cell": {"a": 6.585, "c": 4.938}, "sites": [["Ho", "2c", "1/3", "2/3", 0.25], ["Hg", "6h", 0.8336, 0.6672, 0.25]]}}, "notes_on_the_results": {"notes": ["The formation energy is relative to hcp Ho (taken without spin, though weak 5d moments would lower it by about 20 meV per atom) and solid Hg.", "Another structure of this formula, one built by analogy with a form of HoCd₃, in space group Cmcm, is level with the crystal, and has nearly the same volume.", "The relaxed crystal is itself among the listed phases, one from the Materials Project, and the Materials Project or the COD lists a sample in its space group.", "No lower state came from starting with parallel or opposed spins."]}, "run_times": {"relaxation_and_ground_state": ["The learned potential PET-OMat, first guess at the structure, which DFT may not use (8 atoms): 10 s on 4 vCPUs (AMD EPYC).", "Our DFT code, r²SCAN single point, 10 runs (8 atoms): from 7 s (189 k-points, light settings) to 17 s (640 k-points) on 4 vCPUs (AMD EPYC), summing to 1.9 min.", "Our DFT code, r²SCAN single point, 3 runs (16 atoms, spin-polarised, light settings): from 9 s (108 k-points) to 19 s (144 k-points) on 16 vCPUs (AMD EPYC), summing to 42 s.", "Our DFT code, r²SCAN relaxation (8 atoms, 288 k-points, 5 steps): 18 s on 4 vCPUs (AMD EPYC).", "Our DFT code, r²SCAN relaxation (8 atoms, 640 k-points, 4 steps): 14 s on 16 vCPUs (AMD EPYC).", "Our DFT code, r²SCAN single point with band energies (8 atoms, 288 k-points, bands at 120 k-points): 20 s on 4 vCPUs (AMD EPYC)."]}}